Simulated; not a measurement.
{"formula": "SmNi4Sn2", "space_group": "I4/mcm", "property": "Bader charges", "method": {"name": "r²SCAN, with Bader's analysis of the density", "program": "our DFT code", "known_error": "In our tests on ten compounds of lanthanides with 4f in the core, our DFT code's charge on the lanthanide was 0.03 to 0.08 e higher than VASP's, and no other element's differed by more."}, "notes": ["A Bader charge is not an oxidation state: in a salt it's usually smaller, and in an alloy it also counts how the atoms share the space.", "Our own script averages the atoms' charges, and gives any maximum of the density on a bond between two like atoms of a non-metal or metalloid to those atoms.", "Electrons between the atoms, as in an electride, count as an atom's unless the density has a maximum there.", "The values leave out spin–orbit coupling.", "The remaining notes are on the crystal's structure and ground state.", "Sm is calculated as trivalent, with its 4f electrons held in the core, so their moment and levels are left out. Its PAW file is pslibrary's, regenerated with an added f projector that was set by agreement with VASP.", "The ground state's values with spin–orbit coupling are our DFT code's without it, plus the changes that VASP finds in r²SCAN, since our DFT code can't add it with our PAW files that hold 4f electrons in the core."], "values": {"mean_charges_e": {"Sm": 1.49, "Ni": -0.42, "Sn": 0.1}, "mean_basin_volumes_Å3": {"Sm": 19.3, "Ni": 13.7, "Sn": 19.8}}, "structure": {"cell": {"a": 7.597, "c": 7.874}, "sites": [["Sm", "4a", 0, 0, 0.25], ["Ni", "16l", 0.1371, 0.6371, 0.1643], ["Sn", "8h", 0.3392, 0.8392, 0]], "relaxed_in": "r²SCAN", "starting_structure": "a calculated one from the Open Quantum Materials Database"}, "ground_state": {"method": "r²SCAN", "program": "our DFT code", "energy_above_hull_meV_per_atom": 0, "magnetic_order_without_4f_moments": "none"}, "run_times": {"this_property": ["Our DFT code, r²SCAN single point with Bader charges (14 atoms, 8×8×8 k-mesh): 73 s on 4 vCPUs (AMD EPYC)."]}}